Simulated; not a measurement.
{"formula": "In3SnI5", "space_group": "P2_1/c", "property": "Bader charges", "method": {"name": "r²SCAN+rVV10, with Bader's analysis of the density", "program": "our DFT code", "known_error": "In our tests on over 100 crystals, our DFT code's and VASP's mean charges of an element differed by 0.01 e in the median, and by about 0.3 e at most, in perchlorates, where our DFT code's match a calculation with all the electrons."}, "notes": ["A Bader charge is not an oxidation state: in a salt it's usually smaller, and in an alloy it also counts how the atoms share the space.", "Our own script averages the atoms' charges, and gives any maximum of the density on a bond between two like atoms of a non-metal or metalloid to those atoms.", "The values leave out spin–orbit coupling.", "The remaining notes are on the crystal's structure and ground state.", "The gap of a halide in r²SCAN+rVV10 is typically 25 to 35% too narrow, by our tests."], "values": {"mean_charges_e": {"In": 0.64, "Sn": 0.96, "I": -0.58}, "mean_basin_volumes_Å3": {"In": 29.0, "Sn": 26.2, "I": 44.6}}, "structure": {"cell": {"a": 8.753, "b": 8.908, "c": 17.487, "beta": 99.38}, "sites": [["In", "4e", 0.1134, 0.1051, 0.2521], ["In", "4e", 0.215, 0.0467, 0.5267], ["In", "4e", 0.3791, 0.6733, 0.7503], ["Sn", "4e", 0.2961, 0.0328, 0.9161], ["I", "4e", 0.0153, 0.705, 0.6058], ["I", "4e", 0.1269, 0.7205, 0.8869], ["I", "4e", 0.251, 0.0358, 0.7403], ["I", "4e", 0.381, 0.1298, 0.1067], ["I", "4e", 0.4605, 0.15, 0.4002]], "relaxed_in": "r²SCAN+rVV10", "starting_structure": "a calculated one from the Materials Project"}, "ground_state": {"method": "r²SCAN+rVV10", "program": "our DFT code", "energy_above_hull_meV_per_atom": 8, "magnetic_order": "none"}, "run_times": {"this_property": ["Our DFT code, r²SCAN+rVV10 single point with Bader charges (36 atoms, 36 k-points): 36 s on 16 vCPUs (AMD EPYC)."]}}